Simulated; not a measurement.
{"conductor": "Ru (hcp)", "grain_boundary": "asymmetric 53° boundary (12 -10 -2 3)/(-4 -6 10 13)", "guest": "O", "series": ["One O atom in each repeat of the asymmetric 53° boundary (12 -10 -2 3)/(-4 -6 10 13) of Ru (hcp)"], "method_of_the_energies": "Plane-wave PAW DFT in our DFT code, at 0 K, without vibrations or spin–orbit coupling. The periodic cell has 288 atoms, and two boundaries about 15 Å apart, which an inversion makes alike. r²SCAN relaxed its atoms (to 0.015 eV/Å, on a coarser mesh, and without the program's test for saddles) and its third vector. The energies are single points on a mesh of 16 k-points in the whole zone, in a single layer along the normal, with a Gaussian smearing of 0.15 eV extrapolated to none, and with the search for lower electronic states on. Those in PBEsol and RPBE are on r²SCAN's structures, scaled evenly to each method's own bulk volume. The plane waves fade out smoothly around 540 eV in r²SCAN, 510 eV in PBEsol and 510 eV in RPBE. The segregation energy is the cost of moving the guest to the boundary from the perfect crystal, so a negative one favours the boundary. In the perfect crystal the guest has the lowest of 3 forms that r²SCAN relaxed, in holes that a learned potential proposed or in an atom's place. That cell is fixed, and has 144 sites and 66 k-points. Any of the host's atoms that are gained or lost count at the bulk's energy. The clean boundary has the same cutoffs and k-points.", "method_of_the_resistance": "Landauer transmission at zero bias between two semi-infinite perfect crystals, from plane-wave PAW DFT in our DFT code, in r²SCAN, PBEsol and LAK (the meta-GGA of Lebeda, Aschebrock and Kümmel), all on one structure. The junction's potential comes from a slab of 432 atoms, with about 15 Å or more of each crystal, k-points that span 38 Å or more, a Gaussian smearing of 0.1 eV and no search for lower electronic states. Each crystal's potential comes from a bulk run of its own. The plane waves fade out smoothly around 540 eV in r²SCAN, 510 eV in PBEsol and 570 eV in LAK. The conductance per area, G, is averaged over the electrons' energies at 300 K, with the atoms at rest, and is summed over 42 inequivalent k-points in r²SCAN, on a fixed mesh of 10×8. With G₁ and G₂ the perfect crystals' ballistic conductances, the specific resistance is 1/G − (1/G₁ + 1/G₂)/2, a formula that takes the arriving electrons' directions to be randomised. 1 fΩ m² is 10⁻¹⁵ Ω m². The junction is one boundary of the periodic cell, cut midway to the next on each side, and not relaxed again. The program's second, refined self-consistent run was left out.", "structure_found_by": "The clean boundary is the lowest that r²SCAN relaxed after a search on learned potentials. The learned potential PET-MAD relaxed one O atom in each of 181 of the boundary's holes, which gave 161 unlike sites that lie within 4 Å of its plane and beside a disturbed atom. This series takes that potential's three lowest, and others spread evenly over its ranks. This one was number 100 from the lowest, and r²SCAN relaxed it, with no annealing. The guests repeat with the cell.", "tests": "For three lone O and C atoms at such boundaries in Ru and Cu, finer meshes at the boundary changed the segregation energy by at most 0.025 eV (2.5%). A finer sum over k-points, with 15 Å of each crystal in place of 11, changed the added resistance by at most 3% of itself. Thicker grains weren't tested with a guest. Without one, grains about 1.7 times as thick changed the resistance by 7% in MoSi2, by 4% in Cu and by under 2% in seven other conductors. On 15 ordered grain boundaries in 11 conductors, 25 Å of each crystal in the slab changed the resistance by at most 0.5%. As a second code, SIESTA with TBtrans repeated 21 of our smaller general boundaries and faults in PBEsol, on the same structures and by the same formula. Of those, 9 had guests, and all were drawn at random. Our DFT code's whole resistance differed from SIESTA's by a median 0.9%, and by at most 19%.", "lab_check": "We found no usable measurement of what a known amount of an impurity adds to a boundary's resistance. On elemental metals' clean boundaries this method missed its lab check, as in earlier studies, since real polycrystals resisted up to several times as much. These energies haven't been compared with measurements.", "geometry": {"chosen": "At random, from the boundaries with unlike planes on the two sides that fit a small periodic cell, are turned by over 15° and lie over 10° from a symmetric one. It stands for a general boundary, but isn't a draw from a real film's.", "lower grain": {"plane": "(12 -10 -2 3)", "along_x": "[-1 -4 5 -6]"}, "upper grain": {"plane": "(-4 -6 10 13)", "along_x": "[-1 -4 5 -6]"}, "disorientation_deg": 53, "that_smallest_equivalent_rotation's_axis_from_the_boundary's_normal_deg": 54, "largest_strain_of_either_grain_in_the_plane_percent": 0.12, "r²SCAN_lattice_constants_A": [2.704, 2.704, 4.262]}, "guests_per_nm2": 0.77, "segregation_energy_eV": {"r²SCAN": -0.75, "PBEsol": -0.76, "RPBE": -0.71}, "resistance": {"r²SCAN": {"specific_resistance_fOhm_m2": 0.854, "conductance_per_fOhm_m2": 0.6733, "perfect_crystal's_ballistic_conductance_per_fOhm_m2": {"lower grain": 1.47, "upper grain": 1.73}, "percent_of_channels_reflected": {"lower grain": 54.1, "upper grain": 61.0}, "percent_that_must_reflect_for_want_of_a_channel_at_the_same_wavevector_of_this_cell": {"lower grain": 0.0, "upper grain": 15.0}, "change_in_the_resistance_on_every_other_k_point_percent": 0.8}, "PBEsol": {"specific_resistance_fOhm_m2": 0.855, "conductance_per_fOhm_m2": 0.6716, "perfect_crystal's_ballistic_conductance_per_fOhm_m2": {"lower grain": 1.46, "upper grain": 1.72}, "percent_of_channels_reflected": {"lower grain": 54.0, "upper grain": 60.9}, "percent_that_must_reflect_for_want_of_a_channel_at_the_same_wavevector_of_this_cell": {"lower grain": 0.0, "upper grain": 15.0}, "change_in_the_resistance_on_every_other_k_point_percent": 0.6}, "LAK": {"specific_resistance_fOhm_m2": 0.863, "conductance_per_fOhm_m2": 0.6701, "perfect_crystal's_ballistic_conductance_per_fOhm_m2": {"lower grain": 1.47, "upper grain": 1.73}, "percent_of_channels_reflected": {"lower grain": 54.4, "upper grain": 61.2}, "percent_that_must_reflect_for_want_of_a_channel_at_the_same_wavevector_of_this_cell": {"lower grain": 0.0, "upper grain": 15.0}, "change_in_the_resistance_on_every_other_k_point_percent": 0.7}}, "its_range_across_methods_as_percent_of_their_mean": 1.0, "resistivity_that_one_such_boundary_across_a_line_every_10_nm_would_add_uOhm_cm": {"r²SCAN": 8.54, "PBEsol": 8.55, "LAK": 8.63}, "the_clean_boundary": {"r²SCAN_energy_J_m2": 2.04, "specific_resistance_fOhm_m2": {"r²SCAN": 0.787, "PBEsol": 0.787, "LAK": 0.795}}, "added_resistance": {"fOhm_m2": {"r²SCAN": 0.068, "PBEsol": 0.068, "LAK": 0.067}, "as_percent_of_the_clean": {"r²SCAN": 8.6, "PBEsol": 8.6, "LAK": 8.5}, "agreement": "Every method has the resistance rise.", "fOhm_m2_on_every_other_k_point": {"r²SCAN": 0.069, "PBEsol": 0.069, "LAK": 0.068}}, "the_boundary": {"about": "In r²SCAN, against the perfect crystal with as many atoms. An atom is disturbed if its dozen or so nearest neighbours lie, as a root mean square, over 0.26 Å from their places on either side. Those counts, the distances and the holes are of the host's atoms alone. A guest's neighbours reach to 1.25 times its shortest bond to another element, allowing for the atoms' sizes.", "guests": [{"height_over_the_boundary's_plane_A": -0.6, "neighbours_A": [["Ru", 1.91], ["Ru", 1.95], ["Ru", 1.95], ["Ru", 1.97]], "Voronoi_volume_A3": 10.5, "Bader_charge_e": -0.99}], "the_guest_in_the_bulk": {"sort": "an added atom", "neighbours_A": [["Ru", 1.88], ["Ru", 1.91], ["Ru", 1.91], ["Ru", 1.91]], "Voronoi_volume_A3": 9.9, "Bader_charge_e": -0.98}, "farthest_that_a_host_atom_moved_A": 0.58, "with_the_guests": {"repeat's_area_A2": 129.8, "excess_volume_A3_per_A2": 0.31, "disturbed_atoms_per_nm2": 35.4, "thickness_of_their_layer_A": 6.2, "change_in_pairs_within_3.24_A_per_nm2": {"Ru–Ru": -17.7}, "shortest_distances_A": {"Ru–Ru": {"here": 2.32, "in_the_bulk": 2.64}}, "roomiest_hole's_distance_to_its_atoms_A": {"here": 2.18, "in_the_bulk": 1.89}}, "clean": {"repeat's_area_A2": 129.8, "excess_volume_A3_per_A2": 0.25, "disturbed_atoms_per_nm2": 33.9, "thickness_of_their_layer_A": 5.7, "change_in_pairs_within_3.24_A_per_nm2": {"Ru–Ru": -14.6}, "shortest_distances_A": {"Ru–Ru": {"here": 2.32, "in_the_bulk": 2.64}}, "roomiest_hole's_distance_to_its_atoms_A": {"here": 2.17, "in_the_bulk": 1.89}}}, "structure": {"repeat_in_the_plane_A": [[11.129, 0.0, 0.0], [1.6223, 11.665, 0.0]], "lower_crystal": {"fills_the_heights_below_A": 0.0, "vectors_A": [[11.129, 0.0, 0.0], [1.6223, 11.665, 0.0], [-1.6306, -4.7782, 0.208]], "atoms_A": [["Ru", 2.94, 4.907, -0.087], ["Ru", 1.634, 3.527, 1.751]]}, "atoms_between_A": [["Ru", 9.809, 6.752, 0.095], ["Ru", 1.309, 0.13, 0.128], ["Ru", 8.185, 1.977, 0.278], ["Ru", 1.295, 7.015, 0.344], ["Ru", 10.805, 2.241, 0.515], ["Ru", 8.174, 8.873, 0.531], ["Ru", 6.549, 4.086, 0.672], ["Ru", 10.786, 9.123, 0.755], ["Ru", 6.519, 10.977, 0.922], ["Ru", 9.161, 4.346, 0.923], ["Ru", 4.911, 6.18, 1.146], ["Ru", 9.143, 11.235, 1.188], ["Ru", 3.269, 1.406, 1.306], ["Ru", 7.531, 6.454, 1.373], ["Ru", 5.877, 1.678, 1.562], ["Ru", 3.247, 8.319, 1.569], ["Ru", 1.652, 3.531, 1.73], ["Ru", 5.871, 8.578, 1.796], ["Ru", 1.619, 10.406, 1.967], ["Ru", 4.273, 3.755, 1.976], ["Ru", 11.125, 5.656, 2.174], ["Ru", 4.228, 10.669, 2.24], ["Ru", 9.513, 0.834, 2.327], ["Ru", 2.605, 5.901, 2.444], ["Ru", 0.993, 1.117, 2.595], ["Ru", 9.503, 7.758, 2.629], ["Ru", 7.844, 2.971, 2.774], ["Ru", 12.101, 8.013, 2.87], ["Ru", 10.5, 3.26, 2.988], ["Ru", 7.836, 9.867, 3.036], ["Ru", 6.239, 5.056, 3.186], ["Ru", 10.46, 10.12, 3.274], ["Ru", 4.559, 0.288, 3.443], ["Ru", 8.88, 5.318, 3.464], ["Ru", 7.155, 0.573, 3.624], ["Ru", 4.578, 7.189, 3.638], ["Ru", 7.177, 7.482, 3.8], ["Ru", 2.936, 2.35, 3.807], ["Ru", 5.526, 2.6, 4.064], ["Ru", 2.902, 9.27, 4.107], ["Ru", 1.331, 4.501, 4.27], ["Ru", 5.541, 9.533, 4.341], ["Ru", 3.971, 4.767, 4.394], ["Ru", 12.399, 11.37, 4.405], ["Ru", 9.232, 1.829, 4.62], ["Ru", 10.899, 6.633, 4.71], ["Ru", 3.851, 11.641, 4.75], ["Ru", 2.297, 6.862, 4.962], ["Ru", 0.653, 2.103, 5.021], ["Ru", 9.127, 8.855, 5.087], ["Ru", 7.491, 3.305, 5.472], ["Ru", 11.73, 9.044, 5.539], ["Ru", 7.445, 10.893, 5.543], ["Ru", 10.189, 4.196, 5.552], ["Ru", 5.837, 6.023, 5.623], ["Ru", 8.644, 6.525, 5.672], ["Ru", 9.993, 11.211, 5.706], ["Ru", 4.215, 1.202, 5.939], ["Ru", 4.256, 8.091, 6.067], ["Ru", 2.776, 3.341, 6.157], ["O", 7.447, 5.074, 6.187], ["Ru", 6.94, 8.568, 6.574], ["Ru", 5.21, 3.428, 6.755], ["Ru", 0.412, 0.393, 6.758], ["Ru", 4.972, 10.4, 6.811], ["Ru", 3.748, 5.561, 6.854], ["Ru", 1.204, 5.273, 6.905], ["Ru", 6.747, 1.328, 7.038], ["Ru", 9.297, 1.848, 7.052], ["Ru", 2.415, 9.612, 7.315], ["Ru", 10.163, 6.336, 7.523], ["Ru", 11.201, 10.794, 7.803], ["Ru", 8.533, 10.481, 7.892], ["Ru", 7.546, 6.055, 7.894], ["Ru", 1.578, 2.394, 7.905], ["Ru", 5.26, 7.236, 8.157], ["Ru", 10.485, 3.822, 8.204], ["Ru", 2.589, 7.142, 8.283], ["Ru", 4.662, 0.184, 8.405], ["Ru", 7.833, 3.487, 8.426], ["Ru", 11.442, 8.347, 8.503], ["Ru", 3.634, 11.626, 8.646], ["Ru", 8.804, 8.078, 8.866], ["Ru", 5.535, 4.766, 8.887], ["Ru", 2.913, 4.478, 9.033], ["Ru", 10.777, 1.159, 9.094], ["Ru", 6.55, 9.352, 9.16], ["Ru", 8.187, 0.901, 9.217], ["Ru", 3.951, 9.084, 9.452], ["Ru", 11.837, 5.761, 9.49], ["Ru", 5.9, 2.206, 9.56], ["Ru", 9.21, 5.48, 9.745], ["Ru", 3.265, 1.971, 9.858], ["Ru", 1.697, 10.321, 9.865], ["Ru", 10.201, 10.039, 10.074], ["Ru", 6.881, 6.779, 10.18], ["Ru", 0.984, 3.216, 10.271], ["Ru", 4.234, 6.514, 10.359], ["Ru", 7.874, 11.295, 10.428], ["Ru", 9.474, 2.953, 10.51], ["Ru", 1.958, 7.791, 10.696], ["Ru", 5.275, 11.062, 10.716], ["Ru", 10.477, 7.521, 10.918], ["Ru", 7.198, 4.208, 10.918], ["Ru", 4.6, 3.936, 11.13], ["Ru", 1.336, 0.663, 11.131], ["Ru", 8.199, 8.784, 11.296], ["Ru", 9.854, 0.381, 11.365], ["Ru", 2.31, 5.202, 11.525], ["Ru", 5.571, 8.536, 11.563], ["Ru", 7.539, 1.652, 11.671], ["Ru", 10.825, 4.95, 11.802], ["Ru", 3.309, 9.774, 11.919], ["Ru", 4.934, 1.4, 11.953], ["Ru", 8.536, 6.214, 12.175], ["Ru", 11.797, 9.516, 12.18], ["Ru", 2.646, 2.659, 12.341], ["Ru", 5.904, 5.946, 12.422], ["Ru", 9.505, 10.773, 12.559], ["Ru", 11.15, 2.402, 12.594], ["Ru", 3.613, 7.228, 12.784], ["Ru", 6.899, 10.522, 12.785], ["Ru", 8.864, 3.656, 12.973], ["Ru", 0.996, 6.963, 13.019], ["Ru", 2.986, 0.116, 13.176], ["Ru", 6.236, 3.407, 13.222], ["Ru", 9.834, 8.23, 13.39], ["Ru", 1.979, 11.515, 13.426], ["Ru", 3.943, 4.667, 13.615], ["Ru", 7.212, 7.971, 13.636], ["Ru", 9.181, 1.122, 13.811], ["Ru", 1.346, 4.404, 13.845], ["Ru", 4.931, 9.233, 14.016], ["Ru", 6.58, 0.864, 14.029], ["Ru", 10.176, 5.67, 14.24], ["Ru", 2.31, 8.972, 14.261], ["Ru", 4.288, 2.121, 14.416], ["Ru", 7.56, 5.413, 14.48], ["Ru", 11.148, 10.229, 14.636], ["Ru", 1.663, 1.861, 14.676], ["Ru", 5.255, 6.675, 14.861], ["Ru", 8.53, 9.973, 14.882], ["Ru", 10.505, 3.123, 15.053], ["Ru", 2.639, 6.417, 15.096]], "upper_crystal": {"fills_the_heights_above_A": 15.176, "vectors_A": [[11.129, 0.0, 0.0], [1.6223, 11.665, 0.0], [-5.8868, -3.5539, 0.2078]], "atoms_A": [["Ru", 3.952, 4.67, 13.6], ["Ru", 2.646, 6.419, 15.09]]}}, "run_times": ["relaxations of the guest in the boundary's holes, on the learned potential PET-MAD (288 atoms): 645 s on 32 vCPUs (Intel Xeon).", "r²SCAN relaxation of the boundary with its guest, in our DFT code (288 atoms): 33 s on one H200.", "r²SCAN single points of the grains' perfect crystals, in our DFT code, 2 runs (2 atoms): 6 to 27 s each on one H200.", "r²SCAN relaxation of the clean boundary, in our DFT code (286 atoms): 12 s on one H200.", "relaxations of the guest in the perfect crystal's holes, on the learned potential PET-MAD (145 atoms): 95 s on 16 vCPUs (Intel Xeon).", "r²SCAN relaxation of the guest in the perfect crystal, in our DFT code, 3 runs (144 to 145 atoms): 184 to 344 s each on 16 vCPUs (AMD EPYC).", "r²SCAN single point of the perfect supercell, in our DFT code (144 atoms): 56 s on 16 vCPUs (AMD EPYC).", "r²SCAN single point of the guest in the perfect crystal, in our DFT code (145 atoms): 90 s on one H200.", "r²SCAN single point of the perfect supercell, in our DFT code (144 atoms): 72 s on one H200.", "PBEsol relaxation of the bulk, in our DFT code (2 atoms): 8 s on 16 vCPUs (AMD EPYC).", "PBEsol single point of the guest in the perfect crystal, in our DFT code (145 atoms): 56 s on one H200.", "PBEsol single point of the perfect supercell, in our DFT code (144 atoms): 40 s on one H200.", "RPBE relaxation of the bulk, in our DFT code (2 atoms): 9 s on 16 vCPUs (AMD EPYC).", "RPBE single point of the guest in the perfect crystal, in our DFT code (145 atoms): 57 s on one H200.", "RPBE single point of the perfect supercell, in our DFT code (144 atoms): 44 s on one H200.", "r²SCAN single point of the bicrystal with its guests, in our DFT code (288 atoms): 110 s on one H200.", "PBEsol single point of the bicrystal with its guests, in our DFT code (288 atoms): 60 s on one H200.", "PBEsol single points of the grains' perfect crystals, in our DFT code (2 atoms): 13 s on one H200.", "RPBE single point of the bicrystal with its guests, in our DFT code (288 atoms): 59 s on one H200.", "RPBE single points of the grains' perfect crystals, in our DFT code (2 atoms): 12 s on one H200.", "r²SCAN single point of the bicrystal, in our DFT code (286 atoms): 119 s on one H200.", "PBEsol single point of the bicrystal, in our DFT code (286 atoms): 53 s on one H200.", "RPBE single point of the bicrystal, in our DFT code (286 atoms): 68 s on one H200.", "r²SCAN transmission in our DFT code, 2 runs (431 to 432 atoms): 468 to 480 s each on one H200.", "PBEsol transmission in our DFT code, 2 runs (431 to 432 atoms): 419 to 433 s each on one H200.", "LAK transmission in our DFT code, 2 runs (431 to 432 atoms): 505 to 534 s each on one H200.", "r²SCAN relaxation of the boundary with its guests taken out again, in our DFT code (286 atoms): 21 s on one H200."]}